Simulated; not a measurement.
{"formula": "Zr5In2Ge2", "space_group": "Cmce", "property": "orbital make-up of the electronic states", "method": {"name": "r²SCAN, with Löwdin's projections of the states", "program": "our DFT code", "known_error": "In our tests on 61 crystals, our DFT code and VASP agreed within 0.05 eV on a centre and 1 point on a share nine times in ten, but another choice of orbitals often changes a share by 10 to 60% of itself, and typically moves a centre by 0.1 eV, or by 0.3 for an early metal's d and 0.7 for a metal's p."}, "notes": ["Our DFT code projects the states on free atoms' orbitals, made orthogonal by Löwdin's method, and our own script averages over energy, so counts and shares are approximate.", "A shell's centre is the mean energy of the middle 80% of its filled states, over all its element's atoms, and its marks are the means around their 10% and 90% points. Its count includes its share of the bonds, so a formally empty shell has one too.", "Energies are from the Fermi level, and states are counted down to −17 eV. A shell may have gaps between its marks, so its centre is a mean and needn't be a level. Weight in a distant band can pull a mark far out, and the centre too.", "Densities of states are of both spins, and are converged to about 5%, except beside narrow peaks and in dips. Those at the Fermi level are averaged over about 0.1 eV, so beside a steep edge they take in its tail.", "The rest of the states lies in shells that aren't named, such as most elements' outer s, or in no orbital, as between the atoms. Most metals' empty p shells aren't projected on, so their neighbours' counts and shares take in part of that weight.", "These states are calculated without spin–orbit coupling, which would split In 5p."], "structure": {"cell": {"a": 14.421, "b": 7.339, "c": 7.292}, "sites": [["Zr", "4a", 0, 0, 0], ["Zr", "16g", 0.1234, 0.1762, 0.3254], ["In", "8d", 0.2163, 0, 0], ["Ge", "8f", 0, 0.1274, 0.6282]], "relaxed_in": "r²SCAN", "starting_structure": "a calculated one from the Alexandria database"}, "values": {"filled_shells": {"Zr 4d": {"electrons_per_atom": 3.1, "centre_eV": -1.74, "lower_mark_eV": -5.3, "upper_mark_eV": -0.3}, "In 5s": {"electrons_per_atom": 1.2, "centre_eV": -5.77, "lower_mark_eV": -7.0, "upper_mark_eV": -3.3}, "In 5p": {"electrons_per_atom": 2.3, "centre_eV": -1.93, "lower_mark_eV": -4.7, "upper_mark_eV": -0.6}, "Ge 4s": {"electrons_per_atom": 1.3, "centre_eV": -9.13, "lower_mark_eV": -10.4, "upper_mark_eV": -6.5}, "Ge 4p": {"electrons_per_atom": 3.0, "centre_eV": -3.07, "lower_mark_eV": -5.2, "upper_mark_eV": -1.5}}, "states_at_the_fermi_level_per_eV_per_atom": 0.54, "mean_states_per_eV_per_atom_in_ranges_from_the_fermi_level": {"−1.5 to 0 eV": 0.79, "−0.3 to 0 eV": 0.67, "0 to 0.3 eV": 0.61, "0 to 1.5 eV": 0.6}, "shares_at_the_fermi_level_percent": {"Zr 4d": 82, "In 5p": 10, "Ge 4p": 2, "In 5s": 1, "the rest": 5}, "states_at_the_fermi_level_per_eV_per_atom_of_its_element": {"Zr 4d": 0.8, "In 5s": 0.029, "In 5p": 0.23, "Ge 4s": 0.011, "Ge 4p": 0.051}}, "ground_state": {"method": "r²SCAN", "program": "our DFT code", "energy_above_hull_meV_per_atom": 86, "magnetic_order": "none"}, "notes_on_the_results": {"notes": ["Within 1.5 eV of the Fermi level the density of states, per eV and atom and averaged over about 0.1 eV, is highest (0.99) at −1.35 eV. It stays above half of that from −2.58 to +0.62 eV, which reaches beyond those 1.5 eV. Within 1.5 eV of the Fermi level it is lowest (0.38) at +0.75 eV."]}, "run_times": {"this_property": ["Our DFT code, r²SCAN single point with density of states (18 atoms, 180 k-points, 900-point k-mesh for the density of states): 2.2 min on 16 vCPUs (Intel Xeon)."]}}